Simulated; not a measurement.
{"material": "amorphous Ta₀.₆Ba₀.₄O₁.₉ on GaN", "family": "amorphous insulators on GaN and silicon carbide", "design": {"channel": "GaN", "host": "Ta", "guest": "Ba", "share": 0.4, "nitrogen": 0}, "what": "one periodic stack of amorphous Ta₀.₆Ba₀.₄O₁.₉ and GaN(0001), with two interfaces", "formula": "Ba13Ga120Ta20H18N120O72", "method": "Quenched from the melt with the learned potential PET-MAD, and partly relaxed in r²SCAN with the channel's inner planes held. The barriers use this stack's line-up, HSE06 edges for the channel, and dielectric-dependent PBE0 edges for the vibrating glass. The channel is two mirrored halves, whose backs are capped with hydrogen and face each other across a gap.", "check_against_measurements": {"summary": "Barriers for holes were compared with 18 photoemission values from three groups, mostly of simple oxides on GaN. A change of insulator within one group's values was 0.63 eV off, against 1.03 eV for predicting no change, but among the metal oxides alone it was hardly better than predicting no change. Barriers for electrons failed the same check (1.6 eV off, no better than no change), and oxynitrides, the interface's own dipole and the other properties are unchecked.", "properties": {"barrier for holes": {"bar": "missed, with an error in a change of 0.63 eV, where 0.5 was allowed and predicting no change gives 1.03", "least_change_taken_as_resolved": "0.65 eV"}}, "failed": {"barrier for electrons": "an error in a change of 1.63 eV, against a bar of 0.50 and 1.60 for predicting no change"}}, "known_limit": "Against 12 measured cases on GaN and SiC, ten of this method's conduction edges were within about 0.8 eV, as often high as low. MgO's was about 3 eV too low, and that of an oxide of Al and Ti 1.5 eV too high. So a change in the barrier for electrons between insulators was no better than predicting none.", "caveats": ["By our own rule, a cell is partly crystallised if its cations' strongest Bragg peak is over half a perfect crystal's. Glassy ones have 0.15 to 0.4 of it, and some lie between.", "The hybrid's gaps of these glasses can miss those of real films by about 2 eV either way. Silica's is 9.9 eV against a measured 8.9 (Afanas'ev and Stesmans, 2000), and MgO's barriers on GaN are 2.3 eV for holes and 0.1 for electrons, against a measured 1.2 and 2.8 (Supardan and colleagues, 2019)."], "against_photoemission": "This very pair wasn't compared. In the check's Ta₂O₅ on GaN, the insulator's conduction edge over the channel's valence edge is 0.78 eV above one group's measured value, and the barrier for holes is 0.44 eV above one group's measured value. This design may miss by another amount.", "quench_ps": 13.8, "partly_crystallised": false, "strongest_bragg_peak_of_the_cations": 0.237, "barriers_ev": {"electrons": 1.842, "holes": 1.418}, "r2scan_gap_at_one_k_point_ev": 2.261, "largest_force_left_ev_angstrom": 0.123, "structure_from_learned_potential": {"lattice_angstrom": [[9.567, 5.524, 0.0], [-9.567, 5.524, 0.0], [0.0, 0.0, 47.701]], "sites_fractional": [["Ga", 0.999, 0.4982, 0.586], ["Ga", 0.1652, 0.8312, 0.5881], ["Ga", 0.0012, 0.0035, 0.5886], ["Ga", 0.1716, 0.3362, 0.5863], ["Ga", 0.3381, 0.6668, 0.5863], ["Ga", 0.3354, 0.1695, 0.5894], ["Ga", 0.5076, 0.503, 0.5899], ["Ga", 0.6722, 0.8359, 0.5896], ["Ga", 0.5024, 0.0056, 0.5873], ["Ga", 0.6683, 0.3336, 0.5885], ["Ga", 0.8357, 0.6751, 0.5906], ["Ga", 0.8332, 0.168, 0.5878], ["N", 0.169, 0.666, 0.5742], ["N", 0.3308, 0.9999, 0.5753], ["N", 0.1695, 0.1677, 0.5753], ["N", 0.3389, 0.5013, 0.5745], ["N", 0.5044, 0.8368, 0.5758], ["N", 0.5016, 0.333, 0.5749], ["N", 0.6713, 0.6715, 0.575], ["N", 0.835, 0.0032, 0.5748], ["N", 0.6701, 0.1695, 0.5739], ["N", 0.8338, 0.5056, 0.5761], ["N", 0.0022, 0.8366, 0.5752], ["N", 0.002, 0.333, 0.5739], ["Ga", 0.1671, 0.6669, 0.5334], ["Ga", 0.3326, 0.0002, 0.5341], ["Ga", 0.1672, 0.166, 0.534], ["Ga", 0.3348, 0.5001, 0.5336], ["Ga", 0.5016, 0.8343, 0.5341], ["Ga", 0.5, 0.3333, 0.5343], ["Ga", 0.6675, 0.6673, 0.5343], ["Ga", 0.8333, 0.0002, 0.534], ["Ga", 0.6675, 0.1675, 0.5335], ["Ga", 0.8325, 0.5012, 0.5343], ["Ga", 0.9997, 0.8333, 0.5342], ["Ga", 0.9999, 0.3327, 0.5333], ["N", 0.0, 0.5, 0.5203], ["N", 0.1667, 0.8333, 0.5203], ["N", 0.0, 0.0, 0.5203], ["N", 0.1667, 0.3333, 0.5203], ["N", 0.3333, 0.6667, 0.5203], ["N", 0.3333, 0.1667, 0.5203], ["N", 0.5, 0.5, 0.5203], ["N", 0.6667, 0.8333, 0.5203], ["N", 0.5, 0.0, 0.5203], ["N", 0.6667, 0.3333, 0.5203], ["N", 0.8333, 0.6667, 0.5203], ["N", 0.8333, 0.1667, 0.5203], ["Ga", 0.0, 0.5, 0.4793], ["Ga", 0.1667, 0.8333, 0.4793], ["Ga", 0.0, 0.0, 0.4793], ["Ga", 0.1667, 0.3333, 0.4793], ["Ga", 0.3333, 0.6667, 0.4793], ["Ga", 0.3333, 0.1667, 0.4793], ["Ga", 0.5, 0.5, 0.4793], ["Ga", 0.6667, 0.8333, 0.4793], ["Ga", 0.5, 0.0, 0.4793], ["Ga", 0.6667, 0.3333, 0.4793], ["Ga", 0.8333, 0.6667, 0.4793], ["Ga", 0.8333, 0.1667, 0.4793], ["N", 0.1667, 0.6667, 0.4659], ["N", 0.3333, 1.0, 0.4659], ["N", 0.1667, 0.1667, 0.4659], ["N", 0.3333, 0.5, 0.4659], ["N", 0.5, 0.8333, 0.4659], ["N", 0.5, 0.3333, 0.4659], ["N", 0.6667, 0.6667, 0.4659], ["N", 0.8333, 1.0, 0.4659], ["N", 0.6667, 0.1667, 0.4659], ["N", 0.8333, 0.5, 0.4659], ["N", 0.0, 0.8333, 0.4659], ["N", 1.0, 0.3333, 0.4659], ["Ga", 0.1667, 0.6667, 0.4249], ["Ga", 0.3333, 1.0, 0.4249], ["Ga", 0.1667, 0.1667, 0.4249], ["Ga", 0.3333, 0.5, 0.4249], ["Ga", 0.5, 0.8333, 0.4249], ["Ga", 0.5, 0.3333, 0.4249], ["Ga", 0.6667, 0.6667, 0.4249], ["Ga", 0.8333, 1.0, 0.4249], ["Ga", 0.6667, 0.1667, 0.4249], ["Ga", 0.8333, 0.5, 0.4249], ["Ga", 0.0, 0.8333, 0.4249], ["Ga", 1.0, 0.3333, 0.4249], ["N", 0.0, 0.5, 0.4114], ["N", 0.1667, 0.8333, 0.4114], ["N", 0.0, 0.0, 0.4114], ["N", 0.1667, 0.3333, 0.4114], ["N", 0.3333, 0.6667, 0.4114], ["N", 0.3333, 0.1667, 0.4114], ["N", 0.5, 0.5, 0.4114], ["N", 0.6667, 0.8333, 0.4114], ["N", 0.5, 0.0, 0.4114], ["N", 0.6667, 0.3333, 0.4114], ["N", 0.8333, 0.6667, 0.4114], ["N", 0.8333, 0.1667, 0.4114], ["Ga", 0.0, 0.5, 0.3704], ["Ga", 0.1667, 0.8333, 0.3704], ["Ga", 0.0, 0.0, 0.3704], ["Ga", 0.1667, 0.3333, 0.3704], ["Ga", 0.3333, 0.6667, 0.3704], ["Ga", 0.3333, 0.1667, 0.3704], ["Ga", 0.5, 0.5, 0.3704], ["Ga", 0.6667, 0.8333, 0.3704], ["Ga", 0.5, 0.0, 0.3704], ["Ga", 0.6667, 0.3333, 0.3704], ["Ga", 0.8333, 0.6667, 0.3704], ["Ga", 0.8333, 0.1667, 0.3704], ["N", 0.1667, 0.6667, 0.357], ["N", 0.3333, 1.0, 0.357], ["N", 0.1667, 0.1667, 0.357], ["N", 0.3333, 0.5, 0.357], ["N", 0.5, 0.8333, 0.357], ["N", 0.5, 0.3333, 0.357], ["N", 0.6667, 0.6667, 0.357], ["N", 0.8333, 1.0, 0.357], ["N", 0.6667, 0.1667, 0.357], ["N", 0.8333, 0.5, 0.357], ["N", 0.0, 0.8333, 0.357], ["N", 1.0, 0.3333, 0.357], ["H", 0.3333, 1.0, 0.3356], ["H", 0.1667, 0.1667, 0.3356], ["H", 0.3333, 0.5, 0.3356], ["H", 0.5, 0.8333, 0.3356], ["H", 0.6667, 0.6667, 0.3356], ["H", 0.6667, 0.1667, 0.3356], ["H", 0.8333, 0.5, 0.3356], ["H", 0.0, 0.8333, 0.3356], ["H", 1.0, 0.3333, 0.3356], ["Ga", 0.9967, 0.4985, 0.0009], ["Ga", 0.1618, 0.8271, 0.0044], ["Ga", 0.0012, 0.9964, 0.9992], ["Ga", 0.1655, 0.3347, 0.9999], ["Ga", 0.3298, 0.6655, 0.0007], ["Ga", 0.3328, 0.163, 0.999], ["Ga", 0.4951, 0.4982, 0.9993], ["Ga", 0.6646, 0.8292, 0.9997], ["Ga", 0.5042, 0.0026, 1.0], ["Ga", 0.6673, 0.332, 0.0005], ["Ga", 0.8286, 0.6634, 0.0005], ["Ga", 0.8314, 0.165, 0.9977], ["N", 0.1637, 0.6614, 0.0152], ["N", 0.3335, 0.9976, 0.0136], ["N", 0.1669, 0.1664, 0.0124], ["N", 0.3314, 0.4998, 0.0139], ["N", 0.4989, 0.8326, 0.0128], ["N", 0.498, 0.3311, 0.012], ["N", 0.6622, 0.6623, 0.0138], ["N", 0.8339, 0.9984, 0.0117], ["N", 0.669, 0.1678, 0.0141], ["N", 0.8311, 0.499, 0.014], ["N", 0.994, 0.8297, 0.0144], ["N", 0.997, 0.3311, 0.0128], ["Ga", 0.1664, 0.6652, 0.0554], ["Ga", 0.3346, 0.0007, 0.0546], ["Ga", 0.1669, 0.1667, 0.0538], ["Ga", 0.3333, 0.5, 0.0545], ["Ga", 0.5001, 0.8334, 0.0541], ["Ga", 0.4998, 0.3333, 0.0538], ["Ga", 0.6659, 0.666, 0.0544], ["Ga", 0.8335, 0.0002, 0.0535], ["Ga", 0.6677, 0.167, 0.0544], ["Ga", 0.8331, 0.5, 0.0547], ["Ga", 0.9982, 0.8329, 0.055], ["Ga", 0.9992, 0.3325, 0.0539], ["N", 0.0, 0.5, 0.0679], ["N", 0.1667, 0.8333, 0.0679], ["N", 0.0, 0.0, 0.0679], ["N", 0.1667, 0.3333, 0.0679], ["N", 0.3333, 0.6667, 0.0679], ["N", 0.3333, 0.1667, 0.0679], ["N", 0.5, 0.5, 0.0679], ["N", 0.6667, 0.8333, 0.0679], ["N", 0.5, 0.0, 0.0679], ["N", 0.6667, 0.3333, 0.0679], ["N", 0.8333, 0.6667, 0.0679], ["N", 0.8333, 0.1667, 0.0679], ["Ga", 0.0, 0.5, 0.1089], ["Ga", 0.1667, 0.8333, 0.1089], ["Ga", 0.0, 0.0, 0.1089], ["Ga", 0.1667, 0.3333, 0.1089], ["Ga", 0.3333, 0.6667, 0.1089], ["Ga", 0.3333, 0.1667, 0.1089], ["Ga", 0.5, 0.5, 0.1089], ["Ga", 0.6667, 0.8333, 0.1089], ["Ga", 0.5, 0.0, 0.1089], ["Ga", 0.6667, 0.3333, 0.1089], ["Ga", 0.8333, 0.6667, 0.1089], ["Ga", 0.8333, 0.1667, 0.1089], ["N", 0.1667, 0.6667, 0.1223], ["N", 0.3333, 1.0, 0.1223], ["N", 0.1667, 0.1667, 0.1223], ["N", 0.3333, 0.5, 0.1223], ["N", 0.5, 0.8333, 0.1223], ["N", 0.5, 0.3333, 0.1223], ["N", 0.6667, 0.6667, 0.1223], ["N", 0.8333, 1.0, 0.1223], ["N", 0.6667, 0.1667, 0.1223], ["N", 0.8333, 0.5, 0.1223], ["N", 0.0, 0.8333, 0.1223], ["N", 1.0, 0.3333, 0.1223], ["Ga", 0.1667, 0.6667, 0.1633], ["Ga", 0.3333, 1.0, 0.1633], ["Ga", 0.1667, 0.1667, 0.1633], ["Ga", 0.3333, 0.5, 0.1633], ["Ga", 0.5, 0.8333, 0.1633], ["Ga", 0.5, 0.3333, 0.1633], ["Ga", 0.6667, 0.6667, 0.1633], ["Ga", 0.8333, 1.0, 0.1633], ["Ga", 0.6667, 0.1667, 0.1633], ["Ga", 0.8333, 0.5, 0.1633], ["Ga", 0.0, 0.8333, 0.1633], ["Ga", 1.0, 0.3333, 0.1633], ["N", 0.0, 0.5, 0.1768], ["N", 0.1667, 0.8333, 0.1768], ["N", 0.0, 0.0, 0.1768], ["N", 0.1667, 0.3333, 0.1768], ["N", 0.3333, 0.6667, 0.1768], ["N", 0.3333, 0.1667, 0.1768], ["N", 0.5, 0.5, 0.1768], ["N", 0.6667, 0.8333, 0.1768], ["N", 0.5, 0.0, 0.1768], ["N", 0.6667, 0.3333, 0.1768], ["N", 0.8333, 0.6667, 0.1768], ["N", 0.8333, 0.1667, 0.1768], ["Ga", 0.0, 0.5, 0.2178], ["Ga", 0.1667, 0.8333, 0.2178], ["Ga", 0.0, 0.0, 0.2178], ["Ga", 0.1667, 0.3333, 0.2178], ["Ga", 0.3333, 0.6667, 0.2178], ["Ga", 0.3333, 0.1667, 0.2178], ["Ga", 0.5, 0.5, 0.2178], ["Ga", 0.6667, 0.8333, 0.2178], ["Ga", 0.5, 0.0, 0.2178], ["Ga", 0.6667, 0.3333, 0.2178], ["Ga", 0.8333, 0.6667, 0.2178], ["Ga", 0.8333, 0.1667, 0.2178], ["N", 0.1667, 0.6667, 0.2312], ["N", 0.3333, 1.0, 0.2312], ["N", 0.1667, 0.1667, 0.2312], ["N", 0.3333, 0.5, 0.2312], ["N", 0.5, 0.8333, 0.2312], ["N", 0.5, 0.3333, 0.2312], ["N", 0.6667, 0.6667, 0.2312], ["N", 0.8333, 1.0, 0.2312], ["N", 0.6667, 0.1667, 0.2312], ["N", 0.8333, 0.5, 0.2312], ["N", 0.0, 0.8333, 0.2312], ["N", 1.0, 0.3333, 0.2312], ["H", 0.3333, 1.0, 0.2526], ["H", 0.1667, 0.1667, 0.2526], ["H", 0.3333, 0.5, 0.2526], ["H", 0.5, 0.8333, 0.2526], ["H", 0.6667, 0.6667, 0.2526], ["H", 0.6667, 0.1667, 0.2526], ["H", 0.8333, 0.5, 0.2526], ["H", 0.0, 0.8333, 0.2526], ["H", 1.0, 0.3333, 0.2526], ["O", 0.1145, 0.1401, 0.8562], ["Ta", 0.2371, 0.2093, 0.7547], ["O", 0.2598, 0.4179, 0.7597], ["O", 0.3, 0.658, 0.9621], ["Ba", 0.5212, 0.8804, 0.661], ["O", 0.2246, 0.0676, 0.7781], ["Ba", 0.392, 0.4273, 0.6649], ["Ta", 0.1832, 0.9744, 0.9421], ["O", 0.9755, 0.9429, 0.6828], ["O", 0.2305, 0.9849, 0.8316], ["O", 0.0066, 0.2021, 0.6776], ["Ta", 0.1733, 0.6488, 0.6437], ["O", 0.3251, 0.129, 0.9601], ["O", 0.3001, 0.1717, 0.7221], ["O", 0.2492, 0.8477, 0.9214], ["O", 0.9865, 0.0001, 0.6271], ["Ta", 0.668, 0.6756, 0.935], ["Ba", 0.4009, 0.2349, 0.8845], ["Ba", 0.5875, 0.27, 0.8034], ["Ta", 0.0986, 0.3885, 0.7895], ["O", 0.0917, 0.4751, 0.6701], ["O", 0.0705, 0.5155, 0.7626], ["O", 0.7858, 0.8135, 0.9118], ["O", 0.77, 0.0038, 0.8451], ["Ta", 0.3177, 0.4836, 0.9359], ["O", 0.0483, 0.1449, 0.7374], ["Ba", 0.228, 0.6931, 0.8551], ["Ba", 0.8237, 0.0187, 0.788], ["O", 0.2736, 0.3475, 0.9106], ["O", 0.4868, 0.6832, 0.6994], ["Ba", 0.4888, 0.8501, 0.923], ["O", 0.3805, 0.2708, 0.8298], ["O", 0.4392, 0.7, 0.768], ["Ta", 0.3947, 0.8449, 0.7714], ["Ba", 0.2255, 0.5791, 0.7177], ["O", 0.9903, 0.526, 0.9621], ["O", 0.5616, 0.3284, 0.6762], ["O", 0.7966, 0.1435, 0.7168], ["O", 0.9113, 0.2784, 0.7938], ["O", 0.692, 0.3377, 0.9613], ["O", 0.1449, 0.7844, 0.6263], ["O", 0.8513, 0.1919, 0.6269], ["O", 0.1759, 0.3571, 0.9615], ["O", 0.5041, 0.0364, 0.6249], ["Ta", 0.6761, 0.179, 0.9362], ["O", 0.4946, 0.6254, 0.9161], ["O", 0.7954, 0.6353, 0.9617], ["O", 0.9951, 0.9401, 0.8109], ["O", 0.6836, 0.518, 0.9155], ["O", 0.8287, 0.1687, 0.9593], ["Ta", 0.67, 0.7433, 0.7095], ["O", 0.1466, 0.0235, 0.908], ["O", 0.1672, 0.3346, 0.626], ["O", 0.8174, 0.3499, 0.9161], ["O", 0.527, 0.1383, 0.9134], ["Ta", 0.8214, 0.5001, 0.9347], ["O", 0.757, 0.4208, 0.7587], ["O", 0.2461, 0.7443, 0.6765], ["Ba", 0.5643, 0.2063, 0.724], ["O", 0.4375, 0.3416, 0.7649], ["Ta", 0.4781, 0.5351, 0.7686], ["O", 0.7375, 0.6793, 0.6813], ["O", 0.0052, 0.4834, 0.6251], ["O", 0.5483, 0.0188, 0.777], ["O", 0.0158, 0.7167, 0.8344], ["O", 0.7275, 0.0788, 0.9049], ["Ta", 0.0937, 0.8411, 0.8061], ["Ta", 0.9013, 0.0654, 0.7088], ["O", 0.6983, 0.8534, 0.6282], ["O", 0.139, 0.805, 0.9662], ["O", 0.5657, 0.5718, 0.8007], ["O", 0.5284, 0.5128, 0.6267], ["Ta", 0.1472, 0.6659, 0.9381], ["O", 0.9674, 0.6047, 0.7156], ["O", 0.3294, 0.6619, 0.6264], ["O", 0.1295, 0.2277, 0.7951], ["O", 0.2571, 0.8035, 0.7988], ["O", 0.5455, 0.0361, 0.9626], ["O", 0.855, 0.7143, 0.6297], ["O", 0.6338, 0.1852, 0.8498], ["Ta", 0.0142, 0.3072, 0.6466], ["O", 0.3479, 0.1807, 0.6294], ["O", 0.4855, 0.8867, 0.8684], ["O", 0.7935, 0.897, 0.7339], ["Ba", 0.1806, 0.9189, 0.7], ["O", 0.6561, 0.7982, 0.9618], ["Ta", 0.4996, 0.1834, 0.6476], ["Ta", 0.6576, 0.0483, 0.866], ["Ba", 0.925, 0.8766, 0.8651], ["O", 0.4735, 0.5019, 0.9607], ["O", 0.6169, 0.6086, 0.7398], ["Ba", 0.8093, 0.5107, 0.6632], ["O", 0.4504, 0.0583, 0.6784], ["O", 0.1705, 0.4948, 0.8201], ["O", 0.9879, 0.6365, 0.9155], ["O", 0.7438, 0.9163, 0.6825], ["O", 0.6673, 0.3153, 0.627], ["O", 0.2144, 0.5707, 0.9145], ["O", 0.9891, 0.733, 0.7723], ["Ba", 0.9961, 0.1528, 0.9225], ["Ta", 0.9345, 0.5649, 0.7529], ["O", 0.0345, 0.9852, 0.9609], ["Ta", 0.8519, 0.8635, 0.6505], ["Ta", 0.1966, 0.1399, 0.8233], ["O", 0.3189, 0.8478, 0.7378]]}, "structure_after_r2scan": {"lattice_angstrom": [[9.567, 5.524, 0.0], [-9.567, 5.524, 0.0], [0.0, 0.0, 47.701]], "sites_fractional": [["Ga", 0.9977, 0.4969, 0.586], ["Ga", 0.1639, 0.8299, 0.588], ["Ga", 0.9995, 0.0015, 0.5886], ["Ga", 0.1699, 0.3347, 0.5865], ["Ga", 0.3366, 0.6657, 0.5864], ["Ga", 0.334, 0.1683, 0.5894], ["Ga", 0.5062, 0.5018, 0.5897], ["Ga", 0.671, 0.835, 0.5895], ["Ga", 0.5012, 0.005, 0.5874], ["Ga", 0.6665, 0.3322, 0.5887], ["Ga", 0.8344, 0.6735, 0.5906], ["Ga", 0.8324, 0.1671, 0.5877], ["N", 0.1678, 0.6648, 0.5741], ["N", 0.3295, 0.999, 0.5753], ["N", 0.168, 0.1664, 0.5754], ["N", 0.3371, 0.5001, 0.5746], ["N", 0.5031, 0.836, 0.5758], ["N", 0.5002, 0.3316, 0.5749], ["N", 0.6704, 0.6706, 0.5749], ["N", 0.834, 0.0022, 0.5747], ["N", 0.6692, 0.1689, 0.5739], ["N", 0.8324, 0.5042, 0.5761], ["N", 0.0008, 0.8351, 0.5752], ["N", 0.0012, 0.3322, 0.5738], ["Ga", 0.167, 0.6667, 0.5334], ["Ga", 0.3325, 0.0002, 0.5342], ["Ga", 0.167, 0.166, 0.5341], ["Ga", 0.3346, 0.4999, 0.5337], ["Ga", 0.5015, 0.8342, 0.5342], ["Ga", 0.4999, 0.3331, 0.5343], ["Ga", 0.6674, 0.6673, 0.5344], ["Ga", 0.8332, 0.0001, 0.534], ["Ga", 0.6674, 0.1674, 0.5336], ["Ga", 0.8322, 0.5011, 0.5344], ["Ga", 0.9995, 0.8332, 0.5342], ["Ga", 0.9999, 0.3327, 0.5333], ["N", 0.0, 0.5, 0.5203], ["N", 0.1667, 0.8333, 0.5203], ["N", 0.0, 0.0, 0.5203], ["N", 0.1667, 0.3333, 0.5203], ["N", 0.3333, 0.6667, 0.5203], ["N", 0.3333, 0.1667, 0.5203], ["N", 0.5, 0.5, 0.5203], ["N", 0.6667, 0.8333, 0.5203], ["N", 0.5, 0.0, 0.5203], ["N", 0.6667, 0.3333, 0.5203], ["N", 0.8333, 0.6667, 0.5203], ["N", 0.8333, 0.1667, 0.5203], ["Ga", 0.0, 0.5, 0.4793], ["Ga", 0.1667, 0.8333, 0.4793], ["Ga", 0.0, 0.0, 0.4793], ["Ga", 0.1667, 0.3333, 0.4793], ["Ga", 0.3333, 0.6667, 0.4793], ["Ga", 0.3333, 0.1667, 0.4793], ["Ga", 0.5, 0.5, 0.4793], ["Ga", 0.6667, 0.8333, 0.4793], ["Ga", 0.5, 0.0, 0.4793], ["Ga", 0.6667, 0.3333, 0.4793], ["Ga", 0.8333, 0.6667, 0.4793], ["Ga", 0.8333, 0.1667, 0.4793], ["N", 0.1667, 0.6667, 0.4659], ["N", 0.3333, 1.0, 0.4659], ["N", 0.1667, 0.1667, 0.4659], ["N", 0.3333, 0.5, 0.4659], ["N", 0.5, 0.8333, 0.4659], ["N", 0.5, 0.3333, 0.4659], ["N", 0.6667, 0.6667, 0.4659], ["N", 0.8333, 1.0, 0.4659], ["N", 0.6667, 0.1667, 0.4659], ["N", 0.8333, 0.5, 0.4659], ["N", 0.0, 0.8333, 0.4659], ["N", 1.0, 0.3333, 0.4659], ["Ga", 0.1667, 0.6667, 0.4249], ["Ga", 0.3333, 1.0, 0.4249], ["Ga", 0.1667, 0.1667, 0.4249], ["Ga", 0.3333, 0.5, 0.4249], ["Ga", 0.5, 0.8333, 0.4249], ["Ga", 0.5, 0.3333, 0.4249], ["Ga", 0.6667, 0.6667, 0.4249], ["Ga", 0.8333, 1.0, 0.4249], ["Ga", 0.6667, 0.1667, 0.4249], ["Ga", 0.8333, 0.5, 0.4249], ["Ga", 0.0, 0.8333, 0.4249], ["Ga", 1.0, 0.3333, 0.4249], ["N", 0.0, 0.5, 0.4114], ["N", 0.1667, 0.8333, 0.4114], ["N", 0.0, 0.0, 0.4114], ["N", 0.1667, 0.3333, 0.4114], ["N", 0.3333, 0.6667, 0.4114], ["N", 0.3333, 0.1667, 0.4114], ["N", 0.5, 0.5, 0.4114], ["N", 0.6667, 0.8333, 0.4114], ["N", 0.5, 0.0, 0.4114], ["N", 0.6667, 0.3333, 0.4114], ["N", 0.8333, 0.6667, 0.4114], ["N", 0.8333, 0.1667, 0.4114], ["Ga", 0.0, 0.5, 0.3704], ["Ga", 0.1667, 0.8333, 0.3704], ["Ga", 0.0, 0.0, 0.3704], ["Ga", 0.1667, 0.3333, 0.3704], ["Ga", 0.3333, 0.6667, 0.3704], ["Ga", 0.3333, 0.1667, 0.3704], ["Ga", 0.5, 0.5, 0.3704], ["Ga", 0.6667, 0.8333, 0.3704], ["Ga", 0.5, 0.0, 0.3704], ["Ga", 0.6667, 0.3333, 0.3704], ["Ga", 0.8333, 0.6667, 0.3704], ["Ga", 0.8333, 0.1667, 0.3704], ["N", 0.1667, 0.6667, 0.357], ["N", 0.3333, 1.0, 0.357], ["N", 0.1667, 0.1667, 0.357], ["N", 0.3333, 0.5, 0.357], ["N", 0.5, 0.8333, 0.357], ["N", 0.5, 0.3333, 0.357], ["N", 0.6667, 0.6667, 0.357], ["N", 0.8333, 1.0, 0.357], ["N", 0.6667, 0.1667, 0.357], ["N", 0.8333, 0.5, 0.357], ["N", 0.0, 0.8333, 0.357], ["N", 1.0, 0.3333, 0.357], ["H", 0.3333, 1.0, 0.3356], ["H", 0.1667, 0.1667, 0.3356], ["H", 0.3333, 0.5, 0.3356], ["H", 0.5, 0.8333, 0.3356], ["H", 0.6667, 0.6667, 0.3356], ["H", 0.6667, 0.1667, 0.3356], ["H", 0.8333, 0.5, 0.3356], ["H", 0.0, 0.8333, 0.3356], ["H", 1.0, 0.3333, 0.3356], ["Ga", 0.9975, 0.5004, 0.0006], ["Ga", 0.1628, 0.8286, 0.0044], ["Ga", 0.0021, 0.9979, 0.999], ["Ga", 0.166, 0.3361, 0.9997], ["Ga", 0.3302, 0.6668, 0.0004], ["Ga", 0.334, 0.165, 0.9993], ["Ga", 0.4953, 0.4996, 0.9991], ["Ga", 0.6649, 0.8302, 0.9994], ["Ga", 0.5047, 0.0035, 0.9996], ["Ga", 0.6681, 0.3331, 0.0004], ["Ga", 0.8283, 0.6642, 0.0005], ["Ga", 0.8327, 0.166, 0.9978], ["N", 0.1642, 0.6627, 0.015], ["N", 0.3346, 0.9991, 0.0135], ["N", 0.1677, 0.1679, 0.0124], ["N", 0.3318, 0.5012, 0.0138], ["N", 0.4995, 0.8337, 0.0127], ["N", 0.4993, 0.3329, 0.012], ["N", 0.6624, 0.6635, 0.0138], ["N", 0.8346, 0.9992, 0.0117], ["N", 0.6697, 0.1686, 0.0139], ["N", 0.8317, 0.5001, 0.0139], ["N", 0.9946, 0.8306, 0.0142], ["N", 0.9977, 0.3329, 0.0126], ["Ga", 0.1665, 0.6653, 0.0553], ["Ga", 0.3348, 0.0009, 0.0545], ["Ga", 0.1669, 0.167, 0.0538], ["Ga", 0.3333, 0.5002, 0.0543], ["Ga", 0.5001, 0.8335, 0.0539], ["Ga", 0.5, 0.3336, 0.0538], ["Ga", 0.6658, 0.6662, 0.0543], ["Ga", 0.8336, 0.0002, 0.0534], ["Ga", 0.6677, 0.1671, 0.0543], ["Ga", 0.8332, 0.5002, 0.0546], ["Ga", 0.9981, 0.833, 0.0549], ["Ga", 0.9994, 0.3329, 0.0538], ["N", 0.0, 0.5, 0.0679], ["N", 0.1667, 0.8333, 0.0679], ["N", 0.0, 0.0, 0.0679], ["N", 0.1667, 0.3333, 0.0679], ["N", 0.3333, 0.6667, 0.0679], ["N", 0.3333, 0.1667, 0.0679], ["N", 0.5, 0.5, 0.0679], ["N", 0.6667, 0.8333, 0.0679], ["N", 0.5, 0.0, 0.0679], ["N", 0.6667, 0.3333, 0.0679], ["N", 0.8333, 0.6667, 0.0679], ["N", 0.8333, 0.1667, 0.0679], ["Ga", 0.0, 0.5, 0.1089], ["Ga", 0.1667, 0.8333, 0.1089], ["Ga", 0.0, 0.0, 0.1089], ["Ga", 0.1667, 0.3333, 0.1089], ["Ga", 0.3333, 0.6667, 0.1089], ["Ga", 0.3333, 0.1667, 0.1089], ["Ga", 0.5, 0.5, 0.1089], ["Ga", 0.6667, 0.8333, 0.1089], ["Ga", 0.5, 0.0, 0.1089], ["Ga", 0.6667, 0.3333, 0.1089], ["Ga", 0.8333, 0.6667, 0.1089], ["Ga", 0.8333, 0.1667, 0.1089], ["N", 0.1667, 0.6667, 0.1223], ["N", 0.3333, 1.0, 0.1223], ["N", 0.1667, 0.1667, 0.1223], ["N", 0.3333, 0.5, 0.1223], ["N", 0.5, 0.8333, 0.1223], ["N", 0.5, 0.3333, 0.1223], ["N", 0.6667, 0.6667, 0.1223], ["N", 0.8333, 1.0, 0.1223], ["N", 0.6667, 0.1667, 0.1223], ["N", 0.8333, 0.5, 0.1223], ["N", 0.0, 0.8333, 0.1223], ["N", 1.0, 0.3333, 0.1223], ["Ga", 0.1667, 0.6667, 0.1633], ["Ga", 0.3333, 1.0, 0.1633], ["Ga", 0.1667, 0.1667, 0.1633], ["Ga", 0.3333, 0.5, 0.1633], ["Ga", 0.5, 0.8333, 0.1633], ["Ga", 0.5, 0.3333, 0.1633], ["Ga", 0.6667, 0.6667, 0.1633], ["Ga", 0.8333, 1.0, 0.1633], ["Ga", 0.6667, 0.1667, 0.1633], ["Ga", 0.8333, 0.5, 0.1633], ["Ga", 0.0, 0.8333, 0.1633], ["Ga", 1.0, 0.3333, 0.1633], ["N", 0.0, 0.5, 0.1768], ["N", 0.1667, 0.8333, 0.1768], ["N", 0.0, 0.0, 0.1768], ["N", 0.1667, 0.3333, 0.1768], ["N", 0.3333, 0.6667, 0.1768], ["N", 0.3333, 0.1667, 0.1768], ["N", 0.5, 0.5, 0.1768], ["N", 0.6667, 0.8333, 0.1768], ["N", 0.5, 0.0, 0.1768], ["N", 0.6667, 0.3333, 0.1768], ["N", 0.8333, 0.6667, 0.1768], ["N", 0.8333, 0.1667, 0.1768], ["Ga", 0.0, 0.5, 0.2178], ["Ga", 0.1667, 0.8333, 0.2178], ["Ga", 0.0, 0.0, 0.2178], ["Ga", 0.1667, 0.3333, 0.2178], ["Ga", 0.3333, 0.6667, 0.2178], ["Ga", 0.3333, 0.1667, 0.2178], ["Ga", 0.5, 0.5, 0.2178], ["Ga", 0.6667, 0.8333, 0.2178], ["Ga", 0.5, 0.0, 0.2178], ["Ga", 0.6667, 0.3333, 0.2178], ["Ga", 0.8333, 0.6667, 0.2178], ["Ga", 0.8333, 0.1667, 0.2178], ["N", 0.1667, 0.6667, 0.2312], ["N", 0.3333, 1.0, 0.2312], ["N", 0.1667, 0.1667, 0.2312], ["N", 0.3333, 0.5, 0.2312], ["N", 0.5, 0.8333, 0.2312], ["N", 0.5, 0.3333, 0.2312], ["N", 0.6667, 0.6667, 0.2312], ["N", 0.8333, 1.0, 0.2312], ["N", 0.6667, 0.1667, 0.2312], ["N", 0.8333, 0.5, 0.2312], ["N", 0.0, 0.8333, 0.2312], ["N", 1.0, 0.3333, 0.2312], ["H", 0.3333, 1.0, 0.2526], ["H", 0.1667, 0.1667, 0.2526], ["H", 0.3333, 0.5, 0.2526], ["H", 0.5, 0.8333, 0.2526], ["H", 0.6667, 0.6667, 0.2526], ["H", 0.6667, 0.1667, 0.2526], ["H", 0.8333, 0.5, 0.2526], ["H", 0.0, 0.8333, 0.2526], ["H", 1.0, 0.3333, 0.2526], ["O", 0.0864, 0.1311, 0.8588], ["Ta", 0.2248, 0.198, 0.7565], ["O", 0.2488, 0.4092, 0.759], ["O", 0.301, 0.6602, 0.9618], ["Ba", 0.5158, 0.8783, 0.6612], ["O", 0.2008, 0.052, 0.7803], ["Ba", 0.3913, 0.4282, 0.665], ["Ta", 0.1883, 0.9799, 0.9428], ["O", 0.9686, 0.9354, 0.6828], ["O", 0.2048, 0.9785, 0.8349], ["O", 0.0, 0.1943, 0.6773], ["Ta", 0.1697, 0.6452, 0.6436], ["O", 0.3314, 0.1351, 0.9603], ["O", 0.2958, 0.159, 0.7254], ["O", 0.2508, 0.8509, 0.9211], ["O", 0.9817, 0.9954, 0.627], ["Ta", 0.6682, 0.6767, 0.9349], ["Ba", 0.4139, 0.2488, 0.886], ["Ba", 0.6004, 0.336, 0.8082], ["Ta", 0.0965, 0.3911, 0.7895], ["O", 0.0898, 0.4713, 0.6699], ["O", 0.0687, 0.5196, 0.7627], ["O", 0.7894, 0.8132, 0.9118], ["O", 0.747, 0.0613, 0.8432], ["Ta", 0.3172, 0.4863, 0.9359], ["O", 0.0427, 0.1386, 0.7371], ["Ba", 0.2354, 0.7095, 0.8514], ["Ba", 0.8045, 0.026, 0.7925], ["O", 0.272, 0.3504, 0.9106], ["O", 0.4795, 0.6821, 0.6989], ["Ba", 0.4902, 0.8518, 0.9209], ["O", 0.3583, 0.2699, 0.8328], ["O", 0.424, 0.6891, 0.7692], ["Ta", 0.3873, 0.8414, 0.7708], ["Ba", 0.219, 0.5751, 0.7174], ["O", 0.9918, 0.5305, 0.9619], ["O", 0.5553, 0.3257, 0.6763], ["O", 0.7918, 0.1426, 0.7159], ["O", 0.9099, 0.2893, 0.7944], ["O", 0.6941, 0.338, 0.9613], ["O", 0.1421, 0.7806, 0.6259], ["O", 0.8494, 0.1898, 0.6265], ["O", 0.1757, 0.3592, 0.9614], ["O", 0.5005, 0.0351, 0.6248], ["Ta", 0.682, 0.1783, 0.9367], ["O", 0.4953, 0.6265, 0.9158], ["O", 0.7942, 0.6359, 0.9619], ["O", 0.9741, 0.9319, 0.8131], ["O", 0.6824, 0.5175, 0.9157], ["O", 0.8317, 0.1686, 0.9593], ["Ta", 0.6613, 0.7386, 0.7093], ["O", 0.1552, 0.0275, 0.9081], ["O", 0.1645, 0.3311, 0.6261], ["O", 0.8193, 0.353, 0.9161], ["O", 0.5378, 0.1343, 0.911], ["Ta", 0.8219, 0.5016, 0.9349], ["O", 0.7534, 0.4228, 0.7581], ["O", 0.2407, 0.7412, 0.6764], ["Ba", 0.5633, 0.1922, 0.7265], ["O", 0.4234, 0.3344, 0.7678], ["Ta", 0.4669, 0.5297, 0.7688], ["O", 0.7281, 0.6721, 0.6814], ["O", 0.0021, 0.4806, 0.625], ["O", 0.5469, 0.0104, 0.774], ["O", 0.0081, 0.7072, 0.8312], ["O", 0.7336, 0.0845, 0.9055], ["Ta", 0.08, 0.8446, 0.8046], ["Ta", 0.8933, 0.0596, 0.7091], ["O", 0.6938, 0.8496, 0.6281], ["O", 0.1453, 0.8102, 0.9661], ["O", 0.5635, 0.5655, 0.8003], ["O", 0.5249, 0.5104, 0.6265], ["Ta", 0.1494, 0.6698, 0.9375], ["O", 0.9665, 0.6026, 0.715], ["O", 0.3267, 0.66, 0.6263], ["O", 0.1187, 0.2239, 0.7963], ["O", 0.2539, 0.8194, 0.7979], ["O", 0.5456, 0.0344, 0.962], ["O", 0.8501, 0.7084, 0.6298], ["O", 0.6097, 0.2252, 0.8546], ["Ta", 0.0111, 0.3027, 0.6467], ["O", 0.3443, 0.1788, 0.6293], ["O", 0.4777, 0.9141, 0.8683], ["O", 0.7829, 0.8919, 0.7338], ["Ba", 0.1783, 0.9175, 0.6995], ["O", 0.6572, 0.8011, 0.9614], ["Ta", 0.4958, 0.182, 0.6478], ["Ta", 0.6406, 0.0862, 0.8689], ["Ba", 0.9577, 0.8557, 0.8702], ["O", 0.474, 0.5042, 0.9607], ["O", 0.5994, 0.598, 0.7394], ["Ba", 0.805, 0.5051, 0.6644], ["O", 0.4469, 0.0563, 0.6786], ["O", 0.1776, 0.5025, 0.8191], ["O", 0.9874, 0.6417, 0.9154], ["O", 0.7385, 0.9112, 0.6823], ["O", 0.6635, 0.3145, 0.6272], ["O", 0.2165, 0.5744, 0.9142], ["O", 0.9805, 0.7357, 0.7708], ["Ba", 0.9974, 0.1528, 0.9192], ["Ta", 0.9311, 0.566, 0.7523], ["O", 0.0385, 0.9893, 0.9609], ["Ta", 0.8469, 0.8582, 0.6503], ["Ta", 0.1758, 0.1354, 0.8267], ["O", 0.3148, 0.8429, 0.7367]]}, "definitions": "The barrier for holes is the channel's valence edge less the insulator's, and that for electrons is the insulator's conduction edge less the channel's. By our own rule, the glass's valence edge passes over one filled level for every 20 anions, which in oxides usually puts it 0.2 to 0.7 eV under the highest, and with nitrogen can put it further. Its conduction edge passes over up to as many empty levels that are spread over fewer than ten atoms.", "run_times": ["r²SCAN and HSE06 on the channel's crystal (4 atoms): 11 s on 16 vCPUs (Intel Xeon).", "melt, quench and vibrations of the glass with PET-MAD, 6 runs (96 atoms): 1,093 to 2,024 s each on 4 vCPUs (AMD EPYC, Intel Xeon).", "r²SCAN relaxation of the glass in the DFT code, 6 runs (96 atoms): 195 to 939 s each on 16 vCPUs (AMD EPYC, Intel Xeon).", "levels of the glass in the DFT code, once with HSE06 and twice with dielectric-dependent PBE0, 6 runs (96 atoms): 274 to 909 s each on 16 vCPUs (AMD EPYC, Intel Xeon).", "melt and quench of the insulator on the channel with PET-MAD, 10 runs (273 atoms): 999 to 2,348 s each on 16 vCPUs (AMD EPYC, Intel Xeon).", "r²SCAN relaxation of the stack in the DFT code, 10 runs (363 atoms): 420 to 956 s each on 16 vCPUs (AMD EPYC, Intel Xeon)."]}